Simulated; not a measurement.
{"formula": "AgMnO3", "space_group": "Cmmm", "property": "magnetic ordering temperature, exchange couplings and magnons", "method": {"name": "r²SCAN linear response, with a classical Monte Carlo", "program": "The DFT code and UppASD 6.0.2"}, "notes": ["The spins are turned slightly, with all the electrons free to relax, and the energy is mapped on E = −Σ J e·e over pairs of unit vectors, so a positive J favours parallel spins.", "The response leaves out the U with which the crystal was relaxed.", "The Curie–Weiss temperature is much rougher than an ordering temperature, and can have the wrong sign where couplings compete.", "A coupling's neighbours are the number of such pairs that an atom of its first site has, on average.", "An element's sites are numbered as they come in the structure.", "The remaining notes are on the crystal's structure and ground state.", "r²SCAN+U can choose the wrong magnetic order, or give one to a crystal that really has none."], "caution": "Some of these results are doubtful; see the notes after them.", "structure": {"cell": {"a": 7.229, "b": 10.354, "c": 2.902}, "sites": [["Ag", "2a", 0, 0, 0], ["Ag", "2b", 0.5, 0, 0], ["Mn", "4f", 0.25, 0.25, 0.5], ["O", "4j", 0, 0.1798, 0.5], ["O", "8p", 0.2047, 0.3637, 0]], "relaxed_in": "r²SCAN+U (U = 1.7 eV on Mn)", "starting_structure": "a calculated one from the Alexandria database"}, "values": {"curie_temperature_K": 331, "mean_field_temperature_K": 378, "curie_weiss_temperature_K": 378, "model_keeps_the_order": true, "magnon_bandwidth_meV": 118, "spin_wave_stiffness_meV_Å2": 439, "exchange_stiffness_pJ_per_m": 7.2, "mean_spins_with_what_they_induce_μB": {"Mn": 2.23}, "chief_couplings": [{"pair": "Mn–Mn", "distance_Å": 2.9, "neighbours": 2, "J_meV": 5.34}, {"pair": "Mn–Mn", "distance_Å": 3.61, "neighbours": 2, "J_meV": 6.29}, {"pair": "Mn–Mn", "distance_Å": 4.64, "neighbours": 4, "J_meV": 4.67}, {"pair": "Mn–Mn", "distance_Å": 5.18, "neighbours": 2, "J_meV": 7.85}, {"pair": "Mn–Mn", "distance_Å": 6.31, "neighbours": 2, "J_meV": 5.99}, {"pair": "Mn–Mn", "distance_Å": 6.31, "neighbours": 2, "J_meV": 1.69}, {"pair": "Mn–Mn", "distance_Å": 6.95, "neighbours": 4, "J_meV": 1.46}, {"pair": "Mn–Mn", "distance_Å": 6.95, "neighbours": 4, "J_meV": 0.8}, {"pair": "Mn–Mn", "distance_Å": 7.23, "neighbours": 2, "J_meV": 1.51}]}, "ground_state": {"method": "r²SCAN+U", "program": "dft", "energy_above_hull_meV_per_atom": 44, "magnetic_order": "ferrimagnetic"}, "notes_on_the_results": {"notes": ["An oxide or a halide without a gap is often a false metal, whose couplings can be far from the real crystal's.", "In this calculation it is a metal. The moments on Ag1 (0.24 μB), Ag2 (0.23 μB) and O1 (0.22 μB) count as induced, and not as spins. Induced moments are by Hirshfeld's partitioning.", "All of one atom's couplings add up to: Mn +97.7 meV. The model fades them out between 12 and 24 Å, and each sum is of the faded ones, though the chief couplings are given whole.", "In the model this order is stable against every small turn, so no spiral, canting or other order lies lower.", "The magnons are from linear spin-wave theory without anisotropy. Their stiffness is the geometric mean of three principal values that run from 250 to 670 meV Å². The higher magnons would be broadened by the electrons' spin flips.", "The response is on a k-mesh of 1,088 points, with a smearing of 0.1 eV.", "A metal's distant couplings converge slowly. In our test on 142 metals of up to 16 atoms, by the force theorem, a k-mesh 1.5 times as fine, with the couplings faded out by 36 Å, changed the mean-field temperature by a median 1%. It changed those stiffnesses and magnon speeds that we would give as values by a median 3%, and one in ten by over 14%, and it reversed the order's stability against small turns in 9 of the metals.", "The remaining notes are on the crystal's structure and ground state.", "The crystal comes out as a metal with its U, which suits insulators: a U favours moments, and an order of charges or orbitals that would open a gap can be missed."]}, "run_times": {"this_property": ["r²SCAN single point (10 atoms, 144 k-points, spin-polarised, light settings): 20 s on 4 vCPUs (AMD EPYC).", "r²SCAN single point with exchange couplings (10 atoms, 1,088 k-points, spin-polarised): 7.5 min on 8 vCPUs (Intel Xeon).", "UppASD, classical Heisenberg Monte Carlo temperature scan with the model's ground state and spin waves (2 spins and 1,076 couplings per cell, supercells of some thousands of spins): 6.8 min on 2 vCPUs (AMD EPYC).", "Together these used 75 vCPU-minutes."]}}